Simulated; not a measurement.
{"formula": "Li2AgBiI6", "space_group": "R3", "property": "Bader charges", "method": {"name": "r²SCAN+rVV10, with Bader's analysis of the density", "program": "our DFT code", "known_error": "In our tests on over 100 crystals, our DFT code's and VASP's mean charges of an element differed by 0.01 e in the median, and by about 0.3 e at most, in perchlorates, where our DFT code's match a calculation with all the electrons."}, "notes": ["A Bader charge is not an oxidation state: in a salt it's usually smaller, and in an alloy it also counts how the atoms share the space.", "Our own script averages the atoms' charges, and gives any maximum of the density on a bond between two like atoms of a non-metal or metalloid to those atoms.", "The values leave out spin–orbit coupling.", "The remaining notes are on the crystal's structure and ground state.", "r²SCAN+rVV10 puts Cu's and Ag's filled d levels too high, so such a compound's gap is typically 1 to 2 eV too narrow, and can close.", "With spin–orbit coupling a gap in r²SCAN+rVV10 is usually too narrow, so it needn't be nearer the real one than the gap without."], "values": {"mean_charges_e": {"Li": 0.91, "Ag": 0.42, "Bi": 1.19, "I": -0.57}, "mean_basin_volumes_Å3": {"Li": 4.2, "Ag": 21.2, "Bi": 24.6, "I": 46.8}}, "structure": {"cell": {"a": 7.495, "c": 20.715}, "sites": [["Li", "3a", 0, 0, 0], ["Li", "3a", 0, 0, 0.494], ["Ag", "3a", 0, 0, 0.1885], ["Bi", "3a", 0, 0, 0.6785], ["I", "9b", 0.01, 0.3194, 0.089], ["I", "9b", 0.0024, 0.6507, 0.2522]], "relaxed_in": "r²SCAN+rVV10", "starting_structure": "a calculated one from the Alexandria database"}, "ground_state": {"method": "r²SCAN+rVV10", "program": "our DFT code", "energy_above_hull_meV_per_atom": 28, "magnetic_order": "none"}, "run_times": {"this_property": ["Our DFT code, r²SCAN+rVV10 single point with Bader charges (10 atoms, 5×5×5 k-mesh): 57 s on 4 vCPUs (Intel Xeon)."]}}